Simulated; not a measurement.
{"formula": "ZnBe3Te4", "space_group": "P-43m", "property": "point defect", "of": {"defect": "Te on Zn's site"}, "method": {"name": "HSE06 supercell at one k-point, with the atoms held where r²SCAN left them after a search in PBEsol, and corrected for its size", "program": "VASP 6.6.1, with our DFT code for the band gap and the permittivities, and pydefect 0.10.1 for the correction", "known_error": "This sort of defect wasn't checked systematically, but donors' levels deeper than 0.1 eV were 0.3 eV from measured ones on average, and anion vacancies' 0.5 eV."}, "notes": ["Only the nearest neighbours are listed, so longer bonds may be left out.", "The remaining notes are on the crystal's structure and ground state.", "The gap in r²SCAN is typically 20 to 30% too narrow, by our tests.", "With spin–orbit coupling a gap in r²SCAN is usually too narrow, so it needn't be nearer the real one than the gap without."], "caution": "Some of these results are doubtful; see the notes after them.", "structure": {"cell": {"a": 5.777}, "sites": [["Zn", "1a", 0, 0, 0], ["Be", "3c", 0, 0.5, 0.5], ["Te", "4e", 0.2595, 0.2595, 0.2595]], "relaxed_in": "r²SCAN", "starting_structure": "a calculated one, made by putting other elements into a structure from the Materials Project or the Crystallography Open Database and relaxing it with the learned potential PET-OMat"}, "values": {"host_band_gap_eV": 2.71, "stable_charges": [2, 1, 0, -2], "further_charges_may_be_stable": true, "transition_levels": [{"charges": "+2/+1", "above_valence_band_eV": 0.37, "below_conduction_band_eV": 2.34}, {"charges": "+1/0", "above_valence_band_eV": 0.69, "below_conduction_band_eV": 2.03}, {"charges": "0/-2", "above_valence_band_eV": 1.75, "below_conduction_band_eV": 0.96}]}, "ground_state": {"method": "r²SCAN", "program": "our DFT code", "energy_above_hull_meV_per_atom": 17, "magnetic_order": "none"}, "notes_on_the_results": {"notes": ["Charges from +4 to −2 were calculated, in a supercell of 48 atoms whose images lie 10.0 Å apart. There, at one mean-value k-point, away from Γ, VASP relaxed 27 defect structures with PBEsol, and then, with r²SCAN, the best at each charge that the defect held. A relaxation stops, often at its first step in the second functional, once it is predicted to gain under 4 meV more in the first or 8 meV in the second, and that gain is counted. One that runs out of steps may have up to 50 meV left. The size correction (after Kumagai and Oba) uses a static permittivity of 8.8.", "VASP then ran HSE06 on five of the defect's structures and on the perfect cell, with the atoms held. Those are the states that were stable in r²SCAN or might become so, and the hybrid hasn't tested any other charge. The valence-band top is the perfect cell's highest level, moved by r²SCAN's step from its k-point to the true top, and the gap of 2.7 eV is HSE06's by our DFT code. These values leave out spin–orbit coupling, which narrows the ground state's gap by 0.28 eV.", "As the Fermi level rises through the gap, the defect's charge goes from +2 to +1, then 0, then −2. (+2/+1) lies 0.37 eV above the valence-band top and 2.34 eV below the conduction-band bottom. (+1/0) lies 0.69 eV above the valence-band top and 2.03 eV below the conduction-band bottom. (0/−2) lies 1.75 eV above the valence-band top and 0.96 eV below the conduction-band bottom. It takes more than one electron at once, but there the charge −1 lies 0.04 eV higher, so near that a negative U isn't shown.", "Counting from the valence-band top, the study from r²SCAN's energies, in the same gap, has (+2/+1) at 0.38 eV; (+1/0) at 0.78 eV; (0/−1) at 1.73 eV; (−1/−2) at 1.79 eV.", "At a charge of +2, it has 4 Te at 2.88 to 2.92 Å, where Zn had 4 Te at 2.60 Å. At a charge of +1, with one unpaired electron and 85% of the atoms' spin on two Te, it has 4 Te at 2.85 to 3.23 Å, where Zn had 4 Te at 2.60 Å, and lies 0.5 Å off the site. At a charge of 0, it has 3 Te at 2.81 to 2.85 Å, where Zn had 4 Te at 2.60 Å (of which 1 Te is now 3.51 Å away), and lies 0.9 Å off the site. At a charge of −2, it has 1 Be at 2.37 Å and 1 Te at 2.65 Å, where Zn had 4 Te at 2.60 Å (of which 3 Te are now 3.20 to 3.86 Å away), and lies 1.7 Å off the site, and one Te atom has moved 1.2 Å away from the defect's site, and two Te have formed a bond of 3.27 Å.", "HSE06 often makes so wide a gap too narrow, by a few tenths of an eV or, in the widest, by over 2 eV, so levels may lie further from one edge or both than is given, and one just inside the true gap may be missed."]}, "run_times": {"this_property": ["Our DFT code, r²SCAN single point (8 atoms, 54 k-points): 6 s on 4 vCPUs (AMD EPYC).", "Our DFT code, HSE06 single point (8 atoms, 54 k-points): 15 s on 16 vCPUs (AMD EPYC).", "Our DFT code, r²SCAN single point with band energies (8 atoms, 5×5×5 k-mesh, bands at 4 k-points): 8 s on 4 vCPUs (AMD EPYC).", "Our DFT code, r²SCAN DFPT Γ-point phonons, permittivity and Born charges with their ground state (8 atoms, 5×5×5 k-mesh, further k-points of its own for the field's response): 18 s on 16 vCPUs (AMD EPYC).", "pydefect, finite-size charge corrections, 32 runs: 1 to 3 s each on 4 vCPUs (AMD EPYC), summing to 63 s.", "Its runs, timed or not, include those on the perfect crystal, and the semilocal search for the defect's structures."]}}